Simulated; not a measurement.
{"material": "amorphous Nb₅₀Ti₅₀ oxide", "family": "optical oxide films and glasses", "design": {"base": "Nb", "second": "Ti", "second_percent": 50, "third": null, "third_percent": 0, "fourth": null, "fourth_percent": 0}, "nominal_atomic_percent": {"Nb": 15.38, "O": 69.23, "Ti": 15.38}, "method": "One cell of this glass, which learned potentials quenched from the melt and DFT then relaxed. One cell's values scatter about the glass's. Springs kept the hot anions from pairing. So fast a quench leaves more disorder than a real glass has, and the composition may really crystallise or unmix. VASP then calculated the cells in r²SCAN+rVV10 at one k-point, without spin. A cell counts as relaxed if no force is over 0.15 eV/Å. A learned potential proposes how the ions follow a strain or a field, and directions in which it slides are pinned. That can leave one cell's modulus a fifth too high. The moduli are Voigt's averages, an upper bound. Neighbours are counted within 1.32 times the cation's usual distance to its three nearest anions, and their means are over the cations. The mean bond length averages each kind of bond's median. The formation energy is from the elements' crystals and molecules, whose runs had their own cutoff and k-meshes, with no correction. The electrons' responses are plain r²SCAN's. The spectrum is of independent electrons on a finer mesh, with the empty bands raised by HSE06's shift. Tauc's line is fitted where α is 30,000 to 200,000 per cm, and no gap is given where it ends well below the cells' lowest transitions. The index is at 633 nm, from ε∞ in a finite field, with that spectrum's dispersion.", "check_against_measurements": {"summary": "Against measurements on dense films and bulk glasses of oxides and oxynitrides, this method's mean error, and its root-mean-square error in a change, were: density 1% low and 5% (45 cases); Young's modulus 18% low and 21% (29 cases); index 1% high and 3% (34 cases); dielectric constant κ 3% low and 37% (76 cases); Tauc gap 13% low and 23% (31 cases, and 1 with no value). Over amorphous materials of all sorts, they were 1% high and 2% for 50 bond lengths, and 1% high and 13% for 53 coordination numbers. No formation energy or thermal conductivity was compared.", "properties": {"density": {"bar": "met", "least_change_taken_as_resolved": "12%"}, "Young's modulus": {"bar": "missed, with an error in a change of 21% (23% among films), against a bar of 11% and 64% for predicting no change", "least_change_taken_as_resolved": "26%"}, "refractive index": {"bar": "missed, with an error in a change of 4.1% among films, against a bar of 3.5% and 19% for predicting no change", "least_change_taken_as_resolved": "7%"}, "dielectric constant κ": {"bar": "missed, with an error in a change of 37% (45% among films), against a bar of 15% and 90% for predicting no change", "least_change_taken_as_resolved": "57%"}, "Tauc gap": {"bar": "missed, with an error in a change of 23%, against a bar of 9% and 39% for predicting no change", "least_change_taken_as_resolved": "26%"}, "mean bond length": {"bar": "missed, with an error in a change of 2.7% among films, against a bar of 2% and 22% for predicting no change", "least_change_taken_as_resolved": "4%"}, "mean coordination number": {"bar": "missed, with an error in a change of 13% (15% among films), against a bar of 10% and 69% for predicting no change", "least_change_taken_as_resolved": "17%"}}}, "atoms_in_the_cell": {"Nb": 16, "O": 72, "Ti": 16}, "density_g_per_cm3": 4.309, "youngs_modulus_gpa": 93.71, "mean_coordination": 5.625, "mean_bond_length_angstrom": 1.956, "formation_energy_ev_per_atom": -3.043, "bulk_modulus_gpa": 71.566, "shear_modulus_gpa": 36.555, "failures": [], "structure_from_the_learned_potential": {"cubic_cell_side_angstrom": 10.931, "positions_angstrom": {"Nb": [[3.773, 5.372, 5.79], [5.139, 0.412, 5.565], [6.99, 10.804, 2.986], [3.634, 6.618, 9.231], [10.59, 7.917, 1.98], [0.946, 9.835, 7.703], [2.646, 9.816, 1.288], [9.9, 9.642, 10.054], [5.705, 3.938, 10.01], [1.538, 4.892, 0.933], [8.91, 10.382, 5.697], [7.588, 3.732, 1.818], [9.246, 5.965, 10.238], [7.076, 3.695, 5.218], [4.322, 10.242, 8.711], [2.44, 1.909, 6.454]], "O": [[0.45, 8.586, 8.965], [1.932, 8.718, 6.469], [8.883, 10.341, 3.634], [5.778, 3.217, 2.619], [5.353, 5.564, 9.045], [3.596, 8.338, 8.523], [8.968, 7.338, 2.65], [6.987, 5.327, 2.88], [9.763, 2.615, 8.982], [2.558, 8.14, 3.785], [1.994, 6.102, 5.109], [10.659, 10.901, 8.907], [6.924, 7.777, 0.859], [2.222, 3.713, 5.942], [4.492, 6.963, 5.265], [8.011, 2.785, 6.407], [1.885, 2.467, 8.385], [2.061, 0.591, 0.185], [3.36, 1.392, 4.822], [5.499, 4.822, 0.715], [4.398, 9.769, 5.009], [6.946, 2.779, 0.181], [7.09, 1.153, 9.182], [10.604, 4.088, 4.634], [10.621, 1.395, 1.8], [2.241, 5.827, 10.222], [0.169, 8.817, 3.571], [8.497, 6.042, 8.594], [7.069, 3.775, 8.562], [5.632, 2.398, 5.206], [3.109, 5.175, 1.742], [5.905, 9.318, 9.567], [10.719, 6.764, 5.697], [5.104, 6.869, 2.769], [8.502, 9.023, 9.043], [8.21, 3.189, 3.766], [0.239, 4.558, 7.604], [1.579, 8.409, 1.071], [8.882, 0.196, 10.772], [0.982, 3.506, 2.351], [7.743, 5.371, 5.967], [3.212, 5.709, 7.562], [4.491, 0.847, 9.777], [1.074, 0.778, 6.477], [7.71, 1.367, 2.009], [8.743, 0.594, 7.11], [5.476, 4.646, 6.415], [5.31, 0.664, 3.381], [10.297, 9.691, 1.233], [10.551, 9.615, 6.191], [7.948, 8.952, 6.289], [10.451, 1.273, 4.244], [6.399, 10.419, 1.068], [0.423, 6.143, 1.774], [3.717, 9.666, 10.662], [9.412, 3.64, 1.751], [6.354, 7.32, 7.585], [4.083, 1.02, 7.169], [10.759, 4.833, 10.336], [9.837, 7.625, 10.91], [6.615, 8.884, 3.341], [7.008, 0.175, 5.048], [8.01, 5.188, 0.369], [4.07, 3.207, 9.82], [3.265, 2.17, 2.127], [4.092, 4.33, 4.034], [4.265, 9.216, 2.085], [2.419, 10.774, 8.622], [1.64, 0.037, 2.59], [5.716, 10.189, 7.262], [4.504, 7.236, 10.833], [1.605, 3.023, 10.842]], "Ti": [[7.285, 0.835, 0.121], [7.103, 7.281, 2.531], [10.658, 10.904, 2.933], [0.361, 3.526, 9.022], [4.896, 5.102, 2.45], [10.219, 2.914, 3.326], [4.384, 2.409, 3.494], [4.272, 8.279, 3.882], [7.003, 8.907, 7.907], [1.12, 7.887, 5.087], [5.364, 8.726, 0.385], [1.529, 1.842, 1.56], [8.206, 2.098, 8.183], [0.544, 5.106, 5.831], [2.835, 1.693, 9.793], [6.897, 5.554, 7.551]]}}, "structure_relaxed_by_dft": {"cubic_cell_side_angstrom": 10.947, "positions_angstrom": {"Nb": [[3.785, 5.372, 5.804], [5.151, 0.408, 5.591], [6.997, 10.809, 2.986], [3.649, 6.625, 9.261], [10.59, 7.918, 1.981], [0.927, 9.855, 7.715], [2.648, 9.831, 1.306], [9.922, 9.663, 10.075], [5.721, 3.929, 10.023], [1.536, 4.88, 0.928], [8.922, 10.445, 5.697], [7.598, 3.722, 1.823], [9.263, 5.984, 10.271], [7.057, 3.735, 5.212], [4.309, 10.246, 8.733], [2.457, 1.913, 6.464]], "O": [[0.442, 8.602, 8.985], [1.923, 8.741, 6.456], [8.871, 10.311, 3.625], [5.783, 3.196, 2.599], [5.351, 5.551, 9.048], [3.598, 8.356, 8.537], [8.974, 7.326, 2.662], [6.983, 5.31, 2.92], [9.779, 2.642, 8.985], [2.592, 8.172, 3.77], [2.009, 6.103, 5.087], [10.675, 10.927, 8.913], [6.937, 7.781, 0.877], [2.27, 3.727, 5.955], [4.51, 6.966, 5.252], [7.978, 2.826, 6.416], [1.893, 2.474, 8.398], [2.071, 0.59, 0.198], [3.374, 1.369, 4.833], [5.555, 4.819, 0.708], [4.436, 9.781, 5.01], [6.979, 2.779, 0.166], [7.079, 1.172, 9.176], [10.65, 4.065, 4.63], [10.63, 1.397, 1.842], [2.251, 5.816, 10.233], [0.168, 8.823, 3.579], [8.497, 6.077, 8.632], [7.102, 3.809, 8.59], [5.629, 2.403, 5.209], [3.128, 5.153, 1.718], [5.921, 9.346, 9.586], [10.753, 6.77, 5.694], [5.115, 6.868, 2.748], [8.519, 9.05, 9.069], [8.223, 3.182, 3.771], [0.265, 4.567, 7.602], [1.562, 8.446, 1.056], [8.901, 0.218, 10.774], [0.975, 3.509, 2.329], [7.738, 5.391, 5.983], [3.226, 5.756, 7.556], [4.488, 0.838, 9.807], [1.086, 0.789, 6.484], [7.714, 1.359, 2.015], [8.762, 0.642, 7.116], [5.482, 4.641, 6.43], [5.317, 0.663, 3.383], [10.29, 9.717, 1.252], [10.543, 9.669, 6.238], [7.96, 9.013, 6.316], [10.379, 1.232, 4.276], [6.435, 10.423, 1.061], [0.434, 6.168, 1.755], [3.726, 9.672, 10.686], [9.428, 3.62, 1.749], [6.356, 7.34, 7.61], [4.096, 1.037, 7.192], [10.777, 4.85, 10.347], [9.846, 7.651, 10.946], [6.593, 8.88, 3.355], [7.026, 0.191, 5.049], [8.041, 5.199, 0.402], [4.069, 3.207, 9.863], [3.25, 2.167, 2.151], [4.124, 4.333, 4.029], [4.286, 9.215, 2.068], [2.419, 10.796, 8.633], [1.635, 0.038, 2.6], [5.719, 10.212, 7.282], [4.533, 7.233, 10.838], [1.596, 3.023, 10.855]], "Ti": [[7.3, 0.838, 0.1], [7.106, 7.276, 2.547], [10.658, 10.892, 2.945], [0.373, 3.536, 9.027], [4.899, 5.098, 2.44], [10.187, 2.889, 3.335], [4.396, 2.4, 3.516], [4.319, 8.283, 3.88], [7.016, 8.932, 7.923], [1.162, 7.889, 5.069], [5.38, 8.75, 0.385], [1.53, 1.837, 1.575], [8.211, 2.125, 8.188], [0.55, 5.116, 5.824], [2.84, 1.701, 9.815], [6.908, 5.58, 7.585]]}}, "run_times": ["melt and quench on the learned potential PET-MAD-S 1.6 (with VASP's single points, to correct its pressure), 6 runs (104 atoms): 4,145 to 6,263 s each on 4 vCPUs (AMD EPYC, Intel Xeon).", "r²SCAN+rVV10 relaxation in VASP, 6 runs (104 atoms): 454 to 1,644 s each on 16 vCPUs (AMD EPYC, Intel Xeon).", "r²SCAN response to a field in VASP, 4 runs (104 atoms): 1,837 to 4,402 s each on 16 vCPUs (AMD EPYC, Intel Xeon).", "r²SCAN response to a field in VASP (again, by damped steps, as the Born charges had missed their sum rule) (104 atoms): 4,666 s on 16 vCPUs (AMD EPYC).", "r²SCAN+rVV10 force constants in VASP, 4 runs (104 atoms): 670 to 1,038 s each on 16 vCPUs (AMD EPYC, Intel Xeon).", "r²SCAN+rVV10 elastic constants in VASP, 6 runs (104 atoms): 879 to 4,014 s each on 16 vCPUs (AMD EPYC, Intel Xeon).", "HSE06 levels in VASP, 4 runs (104 atoms): 205 to 499 s each on 16 vCPUs (AMD EPYC, Intel Xeon).", "r²SCAN optical spectrum in VASP, 4 runs (104 atoms): 530 to 1,083 s each on 16 vCPUs (AMD EPYC, Intel Xeon)."]}